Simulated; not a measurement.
{"step": "ZrCp2Cl2* → ZrCpCl2* + (Cp)*", "abbreviations": {"Cp": "cyclopentadienyl, C5H5"}, "face": "D0₂₃-ZrAl₃(110)", "about": "Part of a network of reactions for the thermal atomic layer deposition of ZrAl3 on itself. The slab was cut from the crystal at rev-vdW-DF2's lattice (a = 4.007, c = 17.296 Å), and is 8.6 Å thick, with its lowest 57% of atoms held and Al outermost. In rev-vdW-DF2 it had the lowest surface energy of 26 endings of 5 low-index faces that aren't polar, each in its smallest cell, at chemical potentials midway between those of the film's equilibria with its two neighbouring solids. In rev-vdW-DF2's tests of this slab with Cl, CO and an adatom, a finer k-mesh than the energies' moved an energy of adsorption by up to 0.03 eV (1.9%), a wider cell (where the site was the same) by 0.01 eV (0.7%), and more held layers by 0.05 eV (3.6%), where the percentages are of those energies' mean size. The film is taken to be this form of the crystal, though it may grow in another, or be amorphous.", "method": "Plane-wave PAW DFT in our DFT code. rev-vdW-DF2 made the structures and vibrations, from starts that learned potentials proposed, and r²SCAN+rVV10, optB88-vdW and RPBE are single points on those structures. optB88-vdW is close kin to rev-vdW-DF2, so their agreement shows little, and RPBE has no dispersion, so it binds large fragments too weakly. A star marks what is adsorbed. Each fragment is alone in its cell on a clean face, where a film that grows is crowded and rough. Energies are electronic, with no zero-point energy unless they say so. The slab is Al110Zr30, with its lowest 80 atoms held, in a cell of 2.45 nm² by 27.5 Å, with a dipole correction. Its k-mesh is 2×2 shifted for structures and 2×2 shifted for energies, which are extrapolated from a Gaussian smearing of 0.2 eV. Each energy had a search for lower electronic states. rev-vdW-DF2's also tested for a magnet, and the other methods have spin only where it found one. Wavenumbers are with the slab held still, so by the reduced mass the stretch of a bond to one of its atoms is too low, by up to about half where that atom is much the lighter. Reactants and products are each at their lowest found, and apart, from runs that aren't among those timed here. For a metal complex that any cycle doses, a whole silane, H2, O2, O3 and N2O, that is only among the forms in which it lands from the gas. Free molecules and solids were relaxed in rev-vdW-DF2 too, in cells and meshes of their own, and each method has one cutoff for them and the slab. Atoms count as bonded within 1.22 times the sum of their covalent radii plus 0.1 Å, and hollows of different stacking aren't told apart.", "search": "The learned potential PET-MAD began 32 scans, and refined the lowest. Another learned potential climbed from 32 copies of the lowest tops. DFT tried 2 of the lowest paths, and a lower one may exist. Moves between sites and conformers are taken to be faster than the step. One calculator jumped between all these structures, which is the likely cause of any warning on its trajectory's energy.", "known_errors": ["Against 15 barriers of small molecules on Ru, Rh, Ir and NiAl, derived from measurements (three are those of functionals that match molecular beams, one of them RPBE), the mean absolute error was 0.41 eV (46% of the mean size) in rev-vdW-DF2, 0.50 (55%) in r²SCAN+rVV10, 0.35 (39%) in optB88-vdW and 0.16 (18%) in RPBE. On average rev-vdW-DF2 put the 7 from the gas 0.56 eV (77%) too low, the 5 splittings on the surface 0.29 eV (31%) too low and the 3 recombinations 0.28 eV (22%) too high. In rev-vdW-DF2, 29 differences between them of over 0.2 eV (0.87 on average) were 58% off, and 86% had the right sign. So rev-vdW-DF2 missed our pass mark (0.2 eV and 25%, with differences under 50% off and 85% right in sign). RPBE met it. Trends between faces are barely tested. No measured case had a halogen, a precursor or a large ligand, or was on Mo or a silicide.", "In all 26 whole reactions that were checked against tabulated enthalpies (of metal halides, carbonyls and RuO₄), all four methods put the way from the gaseous precursor to the film too far uphill, by a mean 1.6 to 1.9 eV a molecule (47% to 57% of the mean size). Their spread doesn't show this error, and how it's shared among the steps is unknown.", "A random 162 steps were searched again on PET-MAD alone, about three times as hard and from another seed. In rev-vdW-DF2 its top was over 0.1 eV lower (about 14% of a typical barrier) in 24, and that much higher in 11. Only 10 of the lower ones were converged saddles that lead to the products, and those were at most 0.5 eV lower.", "As a test of the program alone, VASP made r²SCAN+rVV10 single points on the same structures for 1099 steps of smaller fragments without spin. Its barriers differed from our DFT code's by a mean 0.004 eV (0.6% of their mean size), and by at most 0.03."], "outcome": "The top is a saddle that was converged on DFT's forces, with a negative curvature along its mode. DFT relaxations from its two sides gave the structures before and after it. Those could stop at 0.05 eV/Å, so either may be a shelf and no true minimum. It's the highest point of a path of several stages, not all of which DFT followed. The reactants are still whole on both sides of this saddle, so it only changes how they're bound. A further search went on from there towards the products, and its top lies 0.00 eV lower in rev-vdW-DF2.", "top_above_the_reactants_eV": {"rev-vdW-DF2": 1.18, "r²SCAN+rVV10": 1.3, "optB88-vdW": 1.17, "RPBE": 1.19, "range": "0.13 eV, 11% of their mean size (0.13 eV without RPBE)"}, "top_above_the_free_molecule_eV": {"rev-vdW-DF2": 0.19, "r²SCAN+rVV10": 0.26, "optB88-vdW": 0.07, "RPBE": 1.18, "range": "1.11 eV, 261% of their mean size (0.19 eV without RPBE)", "signs": "agree"}, "reaction_energy_eV": {"rev-vdW-DF2": -0.59, "r²SCAN+rVV10": -0.57, "optB88-vdW": -0.48, "RPBE": -0.2, "range": "0.39 eV, 85% of their mean size (0.11 eV without RPBE)", "signs": "agree"}, "rates": {"about": "By transition-state theory, at kT/h over the highest in free energy of the top and the two sides, with no tunnelling, diffusion or count of equivalent paths. Where two fragments meet, a constant is per site, and is to be multiplied by both coverages. The adsorbate's atoms vibrate harmonically on a rigid slab, with imaginary modes and those under 50 cm⁻¹ raised to that, which understates the entropy of what is loosely bound.", "°C": [200, 300, 400], "forward": {"rev-vdW-DF2_zero_point_change_to_the_top_eV": -0.06, "rev-vdW-DF2_prefactor_over_the_top_at_300_°C_per_s": "3.0e+13", "log10_rate_constant_per_s": {"rev-vdW-DF2": [1.5, 3.6, 5.1], "r²SCAN+rVV10": [0.3, 2.6, 4.3], "optB88-vdW": [1.7, 3.8, 5.3], "RPBE": [1.4, 3.5, 5.1], "range": [1.4, 1.2, 1.0], "range_without_RPBE": [1.4, 1.2, 1.0]}}, "backward": {"rev-vdW-DF2_zero_point_change_to_the_top_eV": -0.01, "rev-vdW-DF2_prefactor_over_the_top_at_300_°C_per_s": "2.6e+13", "log10_rate_constant_per_s": {"rev-vdW-DF2": [-5.4, -2.1, 0.2], "r²SCAN+rVV10": [-6.4, -3.0, -0.5], "optB88-vdW": [-4.1, -1.0, 1.1], "RPBE": [-1.3, 1.3, 3.1], "range": [5.1, 4.3, 3.6], "range_without_RPBE": [2.3, 2.0, 1.6]}}, "from_the_gas": {"about": "Of an ideal gas that is trapped at every collision, and then either leaves or takes this step, on 15 sites a nm².", "collisions_per_site_and_s_at_10_Pa": [4700.0, 4300.0, 4000.0], "log10_chance_per_collision": {"rev-vdW-DF2": [-6.0, -5.5, -5.1], "r²SCAN+rVV10": [-6.7, -6.1, -5.6], "optB88-vdW": [-4.7, -4.4, -4.2], "RPBE": [-16.5, -14.2, -12.5], "range": [11.8, 9.8, 8.3], "range_without_RPBE": [2.0, 1.7, 1.4]}}}, "in_rev-vdW-DF2": {"apart": {"ZrCp2Cl2*": "Cl to 1 Al (×2)", "ZrCpCl2*": "Zr to 5 Al; Cl to 1 Al (×2)", "(Cp)*": "C to 1 Al (×2)"}, "along_the_path": {"before": {"eV_against_the_top_on_the_structures_mesh": -1.18, "parting_Zr1–C6_Å": 2.51, "bonded": "Cl to 1 Al (×2)"}, "top": {"eV_against_the_top_on_the_structures_mesh": 0.0, "parting_Zr1–C6_Å": 2.5, "bonded": "Cl to 1 Al (×2)"}, "after": {"eV_against_the_top_on_the_structures_mesh": -0.07, "parting_Zr1–C6_Å": 2.49, "bonded": "Cl to 1 Al (×2)"}}, "at_the_top": {"bonds_to_the_slab_Å": {"Cl22–Al(s)": [2.63], "Cl23–Al(s)": [2.63]}, "own_bonds_Å": {"Zr1–C2": 2.5, "Zr1–C4": 2.5, "C2–C4": 1.42, "Zr1–C6": 2.5, "C4–C6": 1.42, "Zr1–C8": 2.5, "C6–C8": 1.42, "Zr1–C10": 2.5, "C2–C10": 1.42, "C8–C10": 1.42, "C12–C14": 1.41, "Zr1–C16": 2.42, "C14–C16": 1.42, "Zr1–C18": 2.41, "C16–C18": 1.44, "C12–C20": 1.41, "C18–C20": 1.42, "Zr1–Cl22": 2.45, "Zr1–Cl23": 2.45}, "bader_charge_e": -0.4, "bader_charges_e": {"Zr1": 2.04, "C2": -0.15, "C4": -0.14, "C6": -0.15, "C8": -0.15, "C10": -0.15, "C12": -0.05, "C14": -0.06, "C16": -0.3, "C18": -0.3, "C20": -0.06, "Cl22": -0.73, "Cl23": -0.73}, "work_function_eV": {"clean": 4.21, "with_it": 3.51}, "largest_move_of_a_slab_atom_Å": 0.08, "wavenumbers_cm-1": "86i 20 24 36 45 46 52 56 58 92 96 124 135 138 184 266 274 285 311 322 344 576 587 597 599 730 738 755 796 798 809 815 816 829 832 842 886 888 892 982 994 1005 1007 1045 1048 1055 1056 1111 1120 1237 1250 1327 1336 1356 1358 1415 1424 1427 1435 3010 3021 3110 3117 3133 3134 3144 3152 3160 3171", "structure_Å": "Zr1 0.00 0.00 3.66; C2 1.33 -0.04 5.78; H3 2.38 -0.30 5.72; C4 0.79 1.27 5.67; H5 1.36 2.18 5.48; C6 -0.62 1.18 5.78; H7 -1.32 2.00 5.71; C8 -0.96 -0.19 5.96; H9 -1.96 -0.60 6.08; C10 0.25 -0.94 5.97; H11 0.32 -2.02 6.08; C12 -1.87 -3.00 4.24; H13 -2.25 -3.61 5.06; C14 -0.60 -3.12 3.65; H15 0.16 -3.86 3.91; C16 -0.47 -2.13 2.64; H17 0.32 -2.11 1.87; C18 -1.69 -1.37 2.63; H19 -2.01 -0.66 1.85; C20 -2.53 -1.92 3.64; H21 -3.53 -1.55 3.89; Cl22 -0.86 2.05 2.64; Cl23 2.22 0.15 2.64; Al(s) -0.74 1.59 0.05; Al(s) 1.75 0.07 0.05"}}, "notes": ["ZrCp2Cl2* is taken as it lands from the gas, with no full bond from its Zr to the slab. A form with one may be much lower, and may be the one in which it lands on another face.", "Whatever has over nine atoms other than H is in a wider cell than the rest. Each energy is taken against its own cell's clean slab."], "run_times": ["a search for a fragment's poses with the learned potential PET-MAD (163 atoms): 2,046 s on 16 vCPUs (AMD EPYC).", "a search for a step's saddles with the learned potential PET-MAD, 2 runs (163 atoms): 3,557 to 4,512 s each on 16 vCPUs (AMD EPYC, Intel Xeon).", "rev-vdW-DF2 search for a saddle and its ends in our DFT code, with the learned potential PET-MAD choosing the steps, 2 runs (163 atoms): 3,760 to 7,505 s each on 16 vCPUs (Intel Xeon).", "rev-vdW-DF2 relaxation of a slab in our DFT code (140 atoms): 65 s on 16 vCPUs (AMD EPYC).", "rev-vdW-DF2 single point on a slab in our DFT code, with a search for lower electronic states, 3 runs (140 to 163 atoms): 54 to 809 s each on 16 vCPUs (AMD EPYC, Intel Xeon).", "r²SCAN+rVV10 single point on a slab in our DFT code, with a search for lower electronic states, 2 runs (140 to 163 atoms): 257 to 318 s each on 16 vCPUs (Intel Xeon).", "optB88-vdW single point on a slab in our DFT code, with a search for lower electronic states, 2 runs (140 to 163 atoms): 87 to 97 s each on 16 vCPUs (Intel Xeon).", "RPBE single point on a slab in our DFT code, with a search for lower electronic states, 2 runs (140 to 163 atoms): 33 to 145 s each on 16 vCPUs (AMD EPYC, Intel Xeon).", "searches for saddles and their ends with a learned potential, and not DFT (163 atoms): 37 s on one shared H100.", "rev-vdW-DF2 force constants of an adsorbate by finite differences in our DFT code, 4 runs (163 atoms): 982 to 1,889 s each on 16 vCPUs (AMD EPYC)."]}